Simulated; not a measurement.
{"formula": "Na3NpSn2Se6", "space_group": "C2/m", "property": "Bader charges", "method": {"name": "r²SCAN+rVV10, with Bader's analysis of the density", "program": "our DFT code", "known_error": "In our tests on over 100 crystals, our DFT code's and VASP's mean charges of an element differed by 0.01 e in the median, and by about 0.3 e at most, in perchlorates, where our DFT code's match a calculation with all the electrons."}, "notes": ["A Bader charge is not an oxidation state: in a salt it's usually smaller, and in an alloy it also counts how the atoms share the space.", "Our own script averages the atoms' charges, and gives any maximum of the density on a bond between two like atoms of a non-metal or metalloid to those atoms.", "Electrons between the atoms, as in an electride, count as an atom's unless the density has a maximum there.", "The values leave out spin–orbit coupling.", "The remaining notes are on the crystal's structure and ground state.", "A partly filled 5f shell has several states in r²SCAN, and a calculation can end in one that is up to 0.1 eV per atom above the lowest, with another gap and another ranking of the magnetic orders.", "The ground state's moments on neptunium are the spins alone, without the orbital moments that spin–orbit coupling brings. The real moments on neptunium, and their order, may be quite different, or they may vanish.", "r²SCAN+rVV10 can give a metal moments that are too large, or that the real one lacks, and can choose the wrong order."], "structure": {"cell": {"a": 7.248, "b": 12.543, "c": 7.198, "beta": 109.61}, "sites": [["Na", "2a", 0, 0, 0], ["Na", "4g", 0, 0.3278, 0], ["Np", "2d", 0, 0.5, 0.5], ["Sn", "4h", 0, 0.1654, 0.5], ["Se", "4i", 0.2548, 0, 0.733], ["Se", "8j", 0.2392, 0.3382, 0.733]], "relaxed_in": "r²SCAN+rVV10", "starting_structure": "a calculated one from the Alexandria database"}, "values": {"mean_charges_e": {"Na": 0.85, "Np": 1.87, "Sn": 1.04, "Se": -1.09}, "mean_basin_volumes_Å3": {"Na": 9.7, "Np": 20.3, "Sn": 21.7, "Se": 35.9}}, "ground_state": {"method": "r²SCAN+rVV10", "program": "our DFT code", "energy_above_hull_meV_per_atom": 22, "magnetic_order": "antiferromagnetic"}, "notes_on_the_results": {"notes": ["The remaining notes are on the crystal's structure and ground state.", "The ground state's Fermi level lies about 0.4 eV below a gap of about 0.3 eV, with 2 holes between them for every 24 atoms. r²SCAN puts the filled 5f levels of neptunium too high and the empty ones too low, which can close a gap."]}, "run_times": {"this_property": ["Our DFT code, r²SCAN+rVV10 single point with Bader charges (24 atoms, 144 k-points, spin-polarised): 4.8 min on 16 vCPUs (Intel Xeon)."]}}